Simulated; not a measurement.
{"formula": "Na6(PO4)2·H2O", "space_group": "C2/c", "property": "Bader charges", "method": {"name": "r²SCAN, with Bader's analysis of the density", "program": "our DFT code", "known_error": "In our tests on over 100 crystals, our DFT code's and VASP's mean charges of an element differed by 0.01 e in the median, and by about 0.3 e at most, in perchlorates, where our DFT code's match a calculation with all the electrons."}, "notes": ["Sites are numbered by element in the order of the structure's list, and are given only where an element's atoms differ by 0.05 e or more.", "A Bader charge is not an oxidation state: in a salt it's usually smaller, and in an alloy it also counts how the atoms share the space.", "Our own script averages the atoms' charges, and gives any maximum of the density on a bond between two like atoms of a non-metal or metalloid to those atoms.", "The remaining notes are on the crystal's structure and ground state.", "The gap in r²SCAN is typically 20 to 30% too narrow, by our tests."], "values": {"mean_charges_e": {"Na": 0.89, "H": 0.63, "P": 3.84, "O": -1.59}, "charges_of_unlike_sites_e": {"O1": -1.33, "O2": -1.62, "O3": -1.62, "O4": -1.63, "O5": -1.6}, "mean_basin_volumes_Å3": {"Na": 8.3, "H": 1.6, "P": 2.8, "O": 17.0}}, "structure": {"cell": {"a": 9.546, "b": 5.397, "c": 16.839, "beta": 102.96}, "sites": [["Na", "8f", -0.0008, 0.0951, 0.0984], ["Na", "8f", 0.1485, 0.3311, 0.7845], ["Na", "8f", 0.1839, 0.4731, 0.9519], ["H", "8f", 0.0834, 0.1522, 0.2718], ["P", "8f", 0.1576, 0.3868, 0.6131], ["O", "4e", 0, 0.0434, 0.25], ["O", "8f", 0.0314, 0.4774, 0.6488], ["O", "8f", 0.1014, 0.2332, 0.5349], ["O", "8f", 0.245, 0.3883, 0.0936], ["O", "8f", 0.2427, 0.2825, 0.3241]], "relaxed_in": "r²SCAN", "starting_structure": "a measured one from the Crystallography Open Database"}, "ground_state": {"method": "r²SCAN", "program": "our DFT code", "energy_above_hull_meV_per_atom": 0, "magnetic_order": "none"}, "run_times": {"this_property": ["Our DFT code, r²SCAN single point with Bader charges (38 atoms, 98 k-points): 24 s on 16 vCPUs (AMD EPYC)."]}}